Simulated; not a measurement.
{"title": "Dissociative adsorption, on bare Ir(111): MoCl₅ dissociates at its bond to Cl", "sort": "dissociative adsorption", "process": "Steps of this sort occur in chemical vapour and atomic layer deposition. These molecules and this surface are one of many combinations that were calculated for comparison, and need not be a working process.", "equation": "MoCl₅ → MoCl₄* + Cl*", "notation": "A star marks what is bound to the surface.", "surface": "bare Ir(111)", "molecules": ["MoCl₅, molybdenum pentachloride"], "series": [{"series": "on several surfaces: MoCl₅ dissociates at its bond to Cl", "what_changes": "the surface", "here": "bare Ir(111)"}, {"series": "on bare Ir(111): MCl₅ dissociates at its bond to Cl", "what_changes": "the central atom M", "here": "Mo"}, {"series": "on bare Ir(111): a precursor of Mo dissociates at its bond to Cl", "what_changes": "the rest of the precursor", "here": "MoCl₅"}, {"series": "on bare Ir(111): MoCl₅ loses one Cl after another, the first as it arrives from the gas", "what_changes": "the number of ligands already lost", "here": 0}], "method": {"slab": "The slab was cut from the bulk crystal, with 4 atomic layers. The lowest 2 are held at the bulk's places. The cell has r²SCAN+rVV10's own lattice constants. For this record DFT relaxed all but the 32 held atoms of the slab's 64 (Ir₆₄), in a periodic cell of 10.84 by 10.84 Å at 120° (1.02 nm²) that is 27.5 Å high.", "dft": "Plane-wave PAW DFT in our DFT code, with a cutoff of 570 eV (around which the plane waves fade out), a 3×3 mesh of k-points shifted from Γ by 0.5 and 0.5 of a step, Gaussian smearing of 0.2 eV and a dipole correction. Each gas is one molecule in a box, at the same cutoff. Structures were converged on r²SCAN+rVV10's own forces, to 0.03 eV/Å unless a doubt says otherwise, by our optimiser, in which a learned potential only chooses the next point. Each energy is then a single point with a search for lower electronic states, magnetic ones included. The values in rev-vdW-DF2 and RPBE are such single points on r²SCAN+rVV10's structures, and not those methods' own minima or saddles. RPBE has no dispersion term, so can put a state that dispersion binds, as it does a large adsorbed molecule, far too high.", "search": "Paths were searched with the potential PET-MAD (PET-MAD-S 1.6, learned from r²SCAN without spin), with D3(BJ) added. From 6 choices of reacting atoms it relaxed 224 poses with the bonds half made, tried to climb from 32 of them to saddles, and drove the bonds from 20 other starts, and found 40 paths, repeats included. The choices were of these sorts: over one Ir atom; with the molecule's Mo brought to an Ir atom bonded to nine Ir, and its Cl to an Ir atom bonded to nine Ir; with only the ligand brought to an Ir atom bonded to nine Ir. A second learned potential made 191 further searches for saddles and relaxed 200 poses of the adsorbed gas. The path that is given began as the second potential's proposal. 3 of the lowest paths were then tried in DFT. The record gives one that runs downhill from the gas if there is one, and otherwise the lowest, preferring those without side reactions. Each saddle has a negative curvature in DFT, and was followed down on both sides. A lower path, or another reaction altogether, may exist. Any barrier between the gas and the path's start wasn't searched for in DFT.", "zero_point_terms": "They are harmonic, from the vibrations of 7 atoms at and around the reacting bonds, with all the others held. Each is for r²SCAN+rVV10's own states, and needn't suit a method whose value is between others.", "warnings": "The optimiser's points go through the program's interface for dynamics, which can warn of a trajectory's energy whenever the search jumps to an unrelated structure. A real change of electronic state at a given structure shows against its single point, and is then listed as a doubt."}, "known_errors": ["This sort of step missed our check against measurements. Against 10 barriers from the gas to the dissociation of H₂, CH₄ and NH₃ on elemental metals, derived from experiments, r²SCAN+rVV10 was off by 0.34 eV on average (55% of their mean size), and too low in 9. Of 24 differences over 0.3 eV between those cases, r²SCAN+rVV10 had the right sign in 24, and was off by 0.26 eV (35%) on average. Most of the references are for a rigid face, where ours relaxes. That of H₂ on Ru is on the way in from the gas, where ours is a later saddle. No precursor was checked.", "In 97 random steps of this kind, searched with one potential, a second search with twice the tries found a path more than 0.1 eV lower, or one with no barrier, in 16, where barriers averaged 0.9 eV. Three slower ones hadn't ended, and neither search can find a mechanism that wasn't among its routes.", "On our structures, mostly of non-metals, VASP's single points repeated 133 of r²SCAN+rVV10's barriers to 0.008 eV on average (1% of their mean size), and 159 reaction energies to 0.012 eV (1%). A finer k-mesh moved such values by under 0.01 eV on average (under 1%), and by 0.17 eV at most.", "Energies are electronic ones, extrapolated to no smearing, with no zero-point, thermal or entropy terms and no spin–orbit coupling. They hold for this slab and coverage, and the slab's size wasn't varied for this case."], "reacting_bonds": {"site_and_mechanism": "over one Ir atom (as the search began, since a pair that it drew together doesn't meet on the path)", "bonds_to_break": ["Mo65–Cl66"], "pairs_that_the_search_drew_together": ["Mo65–Ir52", "Cl66–Ir52"]}, "outcome": "One saddle was found on the path.", "values": [{"quantity": "barrier", "definition": "The energy of the saddle less that of the path's start.", "eV": {"r²SCAN+rVV10": 0.12, "rev-vdW-DF2": 0.15, "RPBE": 0.15}, "agreement": "The slab's 2 methods with dispersion span 0.03 eV, or 25% of r²SCAN+rVV10's value.", "zero_point_term_to_add_eV": {"r²SCAN+rVV10": -0.01}}, {"quantity": "saddle's energy from the gas", "definition": "The energy of the saddle less that of the reactants apart. It's negative where the saddle lies below the gas's level.", "eV": {"r²SCAN+rVV10": -4.04, "rev-vdW-DF2": -3.32, "RPBE": -1.11}, "agreement": "The slab's 2 methods with dispersion agree on the sign, and span 0.72 eV, or 18% of r²SCAN+rVV10's value. RPBE, without dispersion, has the same sign as r²SCAN+rVV10.", "zero_point_term_to_add_eV": {"r²SCAN+rVV10": 0.02}}, {"quantity": "reverse barrier", "definition": "The energy of the saddle less that of the path's end.", "eV": {"r²SCAN+rVV10": 0.36, "rev-vdW-DF2": 0.28, "RPBE": 0.26}, "agreement": "The slab's 2 methods with dispersion span 0.08 eV, or 22% of r²SCAN+rVV10's value.", "zero_point_term_to_add_eV": {"r²SCAN+rVV10": 0.0}}, {"quantity": "adsorption energy", "definition": "The energy of the path's start less that of the reactants apart. It's negative where the gas binds, before it reacts. Only places near the reacting sites were searched.", "eV": {"r²SCAN+rVV10": -4.16, "rev-vdW-DF2": -3.47, "RPBE": -1.26}, "agreement": "The slab's 2 methods with dispersion agree on the sign, and span 0.69 eV, or 17% of r²SCAN+rVV10's value. RPBE, without dispersion, has the same sign as r²SCAN+rVV10.", "zero_point_term_to_add_eV": {"r²SCAN+rVV10": 0.03}}, {"quantity": "reaction energy", "definition": "The energy of the path's end less that of the reactants apart. It's negative where the step releases energy. The product is the minimum in which this path ends, and may not be the lowest.", "eV": {"r²SCAN+rVV10": -4.4, "rev-vdW-DF2": -3.6, "RPBE": -1.38}, "agreement": "The slab's 2 methods with dispersion agree on the sign, and span 0.80 eV, or 18% of r²SCAN+rVV10's value. RPBE, without dispersion, has the same sign as r²SCAN+rVV10.", "zero_point_term_to_add_eV": {"r²SCAN+rVV10": 0.02}}, {"quantity": "reaction energy to the lowest product found", "definition": "The same equation's energy, to the lowest product of a separate search over sites and conformers, which a learned potential proposed and DFT relaxed. No path to that product was calculated. This case's series take this value. Its route or site, before it relaxed: with only the ligand brought to an Ir atom bonded to nine Ir. In it Mo65 is bonded to Cl69, Ir53, Cl70, Cl66, Cl68, Ir57 and Ir58; Cl67 is bonded to Ir52, Ir63 and Ir64.", "eV": {"r²SCAN+rVV10": -4.46, "rev-vdW-DF2": -3.65, "RPBE": -1.45}, "agreement": "The slab's 2 methods with dispersion agree on the sign, and span 0.81 eV, or 18% of r²SCAN+rVV10's value. RPBE, without dispersion, has the same sign as r²SCAN+rVV10."}], "rate_constants": {"about": "log₁₀ of rates in s⁻¹ over one saddle at one site, by harmonic transition-state theory. Each takes its method's energies, and r²SCAN+rVV10's quantum vibrations of the atoms that the zero-point terms cover, with those under 50 cm⁻¹ raised to that. The spread is that of the methods with dispersion. It isn't the whole error, since tunnelling, other paths, anharmonic motion and the other atoms' entropy are left out. None is given where a barrier is too low for the theory, or from a molecule that the method binds by under 3kT. They haven't been checked against measurements, and aren't rates of growth or etching.", "tables": [{"of": "From the path's start over the saddle. The molecule can desorb instead, so this doesn't rank gases by how readily they react.", "rates": [{"celsius": 100, "log10_per_second": {"r²SCAN+rVV10": 11.3, "rev-vdW-DF2": 10.8, "RPBE": 10.9}, "spread_in_decades": 0.5}, {"celsius": 200, "log10_per_second": {"r²SCAN+rVV10": 11.6, "rev-vdW-DF2": 11.2, "RPBE": 11.3}, "spread_in_decades": 0.4}, {"celsius": 300, "log10_per_second": {"r²SCAN+rVV10": 11.8, "rev-vdW-DF2": 11.5, "RPBE": 11.6}, "spread_in_decades": 0.3}, {"celsius": 400, "log10_per_second": {"r²SCAN+rVV10": 12.0, "rev-vdW-DF2": 11.7, "RPBE": 11.8}, "spread_in_decades": 0.3}]}, {"of": "Backwards from the path's end over the saddle.", "rates": [{"celsius": 100, "log10_per_second": {"r²SCAN+rVV10": 7.3, "rev-vdW-DF2": 8.4, "RPBE": 8.6}, "spread_in_decades": 1.1}, {"celsius": 200, "log10_per_second": {"r²SCAN+rVV10": 8.3, "rev-vdW-DF2": 9.2, "RPBE": 9.4}, "spread_in_decades": 0.9}, {"celsius": 300, "log10_per_second": {"r²SCAN+rVV10": 9.0, "rev-vdW-DF2": 9.7, "RPBE": 9.9}, "spread_in_decades": 0.7}, {"celsius": 400, "log10_per_second": {"r²SCAN+rVV10": 9.5, "rev-vdW-DF2": 10.1, "RPBE": 10.2}, "spread_in_decades": 0.6}]}]}, "notes": ["In the potential, 1 of the 40 paths that were found reached the product with no saddle."], "states": {"about": "All of these are r²SCAN+rVV10's, unless a key names another method. An atom's number is its place in the cell, and a bonded neighbour is any atom within about 1.3 times the sum of the covalent radii, which at a saddle can be a mere contact. Energies count from the surface before the step, with any arriving gas far away. An imaginary wavenumber is from DFT's curvature along a direction that the optimiser's model gave, so its size is a lower limit. Atoms' moments are Hirshfeld's. Where a molecule has no bound empty level, its LUMO is a state of its box. A d band's centre is taken from 10 eV below the Fermi level to 5 eV above. The dipole is the whole cell's, and is positive where its positive end is on top.", "in_order": [{"state": "the surface before the step", "is": "a minimum", "bonded_neighbours_Å": {"Ir52": "9 Ir at 2.68 to 2.71"}, "bader_charges_e": {"Ir52": -0.07}, "work_function_eV": 5.63, "d_band_centres_from_the_fermi_level_eV": {"Ir52": -2.39}, "dipole_e_Å": 0.01}, {"state": "the arriving gas", "is": "a molecule of MoCl₅", "lengths_Å": {"Mo65–Cl66": 2.24}, "bonded_neighbours_Å": {"Mo65": "Cl70 2.22, Cl69 2.24, Cl66 2.24, Cl68 2.31, Cl67 2.31", "Cl66": "Mo65 2.24"}, "bader_charges_e": {"Mo65": 2.08, "Cl66": -0.39}, "moments_muB": {"molecule": 1.0, "Mo65": 0.79}, "homo_lumo_gap_eV": {"r²SCAN+rVV10": 0.49}}, {"state": "the path's start", "is": "a minimum", "energy_eV": -4.16, "lengths_Å": {"Mo65–Cl66": 2.57, "Mo65–Ir52": 2.5, "Cl66–Ir52": 3.22}, "bonded_neighbours_Å": {"Ir52": "Mo65 2.50, 9 Ir at 2.67 to 2.79", "Mo65": "Cl69 2.32, Cl70 2.41, Cl68 2.41, Cl67 2.57, Cl66 2.57, Ir52 2.50, Ir56 2.83, Ir53 2.83", "Cl66": "Ir49 2.39, Mo65 2.57"}, "bader_charges_e": {"Ir52": -0.18, "Mo65": 1.65, "Cl66": -0.43, "sum over the atoms from the gas": -0.53}, "moments_muB": {"cell": 0.98, "Ir52": -0.07, "Mo65": 0.97, "Cl66": 0.02}, "work_function_eV": 5.94, "dipole_e_Å": -0.17, "other_bonds_since_the_reactants": "Ir49–Cl66, Ir51–Cl67, Ir53–Mo65, Ir53–Cl68, Ir56–Mo65 and Ir56–Cl70 formed"}, {"state": "the saddle", "is": "a saddle", "energy_eV": -4.04, "lengths_Å": {"Mo65–Cl66": 3.01, "Mo65–Ir52": 2.44, "Cl66–Ir52": 3.16}, "imaginary_wavenumber_per_cm": 60, "bonded_neighbours_Å": {"Ir52": "Mo65 2.44, 9 Ir at 2.67 to 2.79", "Mo65": "Cl69 2.31, Cl70 2.37, Cl68 2.40, Cl67 2.52, Ir52 2.44, Ir56 2.82, Ir53 2.95", "Cl66": "Ir49 2.47, Ir64 2.52"}, "bader_charges_e": {"Ir52": -0.21, "Mo65": 1.64, "Cl66": -0.4, "sum over the atoms from the gas": -0.54}, "moments_muB": {"cell": 0.98, "Ir52": -0.06, "Mo65": 0.99, "Cl66": 0.0}, "work_function_eV": 5.77, "dipole_e_Å": -0.08, "other_bonds_since_the_reactants": "Ir49–Cl66, Ir51–Cl67, Ir53–Mo65, Ir53–Cl68, Ir56–Mo65, Ir56–Cl70 and Ir64–Cl66 formed"}, {"state": "the path's end", "is": "a minimum", "energy_eV": -4.4, "lengths_Å": {"Mo65–Cl66": 4.04, "Mo65–Ir52": 2.32, "Cl66–Ir52": 3.68}, "bonded_neighbours_Å": {"Ir52": "Mo65 2.32, 9 Ir at 2.69 to 2.81", "Mo65": "Cl69 2.28, Cl70 2.40, Cl68 2.43, Cl67 2.44, Ir52 2.32, Ir56 2.87", "Cl66": "Ir61 2.43, Ir49 2.51, Ir64 2.53"}, "bader_charges_e": {"Ir52": -0.26, "Mo65": 1.62, "Cl66": -0.35, "sum over the atoms from the gas": -0.6}, "moments_muB": {"cell": 1.06, "Ir52": -0.07, "Mo65": 0.96, "Cl66": 0.0}, "work_function_eV": 5.54, "dipole_e_Å": 0.06, "other_bonds_since_the_reactants": "Ir49–Cl66, Ir51–Cl67, Ir53–Cl68, Ir56–Mo65, Ir56–Cl70, Ir61–Cl66 and Ir64–Cl66 formed"}]}, "structures": {"about": "Positions in Å of the reacting groups and the atoms that hold them, with the vacuum along +z. The slab is periodic in its plane, so two bonded atoms may be printed a cell apart. The minima and saddles are r²SCAN+rVV10's.", "the path's start": "Ir49 -0.04 6.26 12.64; Ir51 2.69 1.53 12.64; Ir52 1.33 3.90 12.57; Ir53 2.73 6.30 12.71; Ir56 4.11 3.91 12.71; Ir61 -2.73 6.27 12.55; Ir64 -1.37 3.89 12.55; Mo65 2.30 4.46 14.81; Cl66 0.02 5.65 14.95; Cl67 2.18 1.89 14.95; Cl68 3.01 6.75 15.03; Cl69 1.93 4.24 17.09; Cl70 4.64 3.92 15.04", "the saddle": "Ir49 -0.03 6.27 12.59; Ir51 2.70 1.52 12.63; Ir52 1.35 3.87 12.57; Ir53 2.72 6.30 12.71; Ir56 4.12 3.91 12.70; Ir61 -2.75 6.29 12.54; Ir64 -1.33 3.90 12.62; Mo65 2.27 4.27 14.80; Cl66 -0.61 5.13 14.70; Cl67 2.32 1.76 14.97; Cl68 2.59 6.63 15.07; Cl69 1.63 4.11 17.01; Cl70 4.61 4.03 15.06", "the path's end": "Ir49 0.00 6.28 12.57; Ir51 2.72 1.51 12.64; Ir52 1.32 3.89 12.70; Ir53 2.73 6.31 12.66; Ir56 4.13 3.90 12.67; Ir61 -2.75 6.29 12.58; Ir64 -1.36 3.87 12.59; Mo65 2.24 3.91 14.83; Cl66 -1.44 5.54 14.49; Cl67 2.46 1.49 15.06; Cl68 2.46 6.32 15.07; Cl69 0.71 3.86 16.52; Cl70 4.64 3.94 15.04"}, "run_times": ["search for the step's paths with the learned potential PET-MAD and D3(BJ) (70 atoms): 1,830 s on 16 vCPUs (AMD EPYC).", "first guesses at the step's saddles with the learned potential PET-MAD and D3(BJ) (70 atoms): 445 s on 16 vCPUs (AMD EPYC).", "searches for saddles and their ends with a learned potential, and not DFT, 3 runs (70 atoms): 16 to 143 s each on one shared H100.", "turning groups about their bonds, with no energies: 2 s on 4 vCPUs (AMD EPYC).", "relaxations with a learned potential, and not DFT, 2 runs (70 atoms): 22 to 44 s each on one shared H100.", "checks of the proposed structures with the learned potential PET-MAD and D3(BJ), 2 runs (70 atoms): 19 to 106 s each on 8 vCPUs (AMD EPYC, Intel Xeon).", "r²SCAN+rVV10 relaxation in our DFT code, with the learned potential PET-MAD choosing the steps (64 atoms): 152 s on 16 vCPUs (AMD EPYC).", "r²SCAN+rVV10 single point in our DFT code, with a search for lower electronic states (64 atoms): 895 s on 16 vCPUs (AMD EPYC).", "r²SCAN+rVV10 relaxation of a molecule in our DFT code, with the learned potential PET-MAD choosing the steps (6 atoms): 125 s on 8 vCPUs (Intel Xeon).", "r²SCAN+rVV10 single point of a molecule in our DFT code, with a search for lower electronic states (6 atoms): 79 s on 8 vCPUs (Intel Xeon).", "r²SCAN+rVV10 search for saddles and their ends in our DFT code, with the learned potential PET-MAD choosing the steps (70 atoms): 26,619 s on 32 vCPUs (Intel Xeon).", "r²SCAN+rVV10 single point in our DFT code, with a search for lower electronic states, 11 runs (70 atoms): 329 to 1,184 s each on 32 vCPUs (AMD EPYC, Intel Xeon).", "r²SCAN+rVV10 relaxation in our DFT code, with the learned potential PET-MAD choosing the steps, 8 runs (70 atoms): 340 to 2,731 s each on 32 vCPUs (AMD EPYC, Intel Xeon).", "search for the lowest product with the learned potential PET-MAD and D3(BJ) (70 atoms): 302 s on 16 vCPUs (Intel Xeon).", "rev-vdW-DF2 single point in our DFT code, with a search for lower electronic states (70 atoms): 231 s on 32 vCPUs (AMD EPYC).", "RPBE single point in our DFT code, with a search for lower electronic states (70 atoms): 407 s on 32 vCPUs (Intel Xeon).", "rev-vdW-DF2 single point of a molecule in our DFT code, with a search for lower electronic states (6 atoms): 130 s on 8 vCPUs (Intel Xeon).", "RPBE single point of a molecule in our DFT code, with a search for lower electronic states (6 atoms): 65 s on 8 vCPUs (Intel Xeon).", "rev-vdW-DF2 single point in our DFT code, with a search for lower electronic states (64 atoms): 443 s on 16 vCPUs (AMD EPYC).", "RPBE single point in our DFT code, with a search for lower electronic states (64 atoms): 446 s on 16 vCPUs (AMD EPYC).", "rev-vdW-DF2 single points on 3 structures in our DFT code, with a search for lower electronic states (70 atoms): 801 s on 32 vCPUs (Intel Xeon).", "RPBE single points on 3 structures in our DFT code, with a search for lower electronic states (70 atoms): 527 s on 32 vCPUs (AMD EPYC).", "r²SCAN+rVV10 force constants by finite differences in our DFT code, 3 runs (70 atoms): 1,545 to 2,561 s each on 32 vCPUs (AMD EPYC).", "r²SCAN+rVV10 force constants by finite differences in our DFT code (6 atoms): 1,377 s on 8 vCPUs (Intel Xeon).", "r²SCAN+rVV10 force constants by finite differences in our DFT code (64 atoms): 256 s on 16 vCPUs (AMD EPYC)."]}